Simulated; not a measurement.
{"title": "SiH₂Cl* + H* → SiH₂* + HCl(g), at two neighbouring top atoms (C–SiH₂Cl and C–H) on otherwise H-covered 4H-SiC(000-1)", "sort": "elimination from an adsorbed fragment", "process": "epitaxy on 4H-SiC from the vapour, or its doping, pretreatment or contamination", "equation": "SiH₂Cl* + H* → SiH₂* + HCl(g)", "surface": "H-covered 4H-SiC(000-1): the face that ends in C. Each dangling bond bears H, except at the reacting site. The site is two neighbouring top atoms (C and C), of which the first bears SiH₂Cl and the second H. In the equation, * marks a group on the surface.", "series": [{"series": "elimination from an adsorbed fragment, as the reaction changes (crystal: 4H-SiC; face: (000-1); cover of the other sites: H; site: two neighbouring top atoms)", "what_changes": "the reaction", "here": "SiH₂Cl* + H* → SiH₂* + HCl(g), at two neighbouring top atoms (C–SiH₂Cl and C–H)"}, {"series": "elimination from an adsorbed fragment, as the face changes (reaction: SiH₂Cl* + H* → SiH₂* + HCl(g); crystal: 4H-SiC; cover of the other sites: H)", "what_changes": "the face", "here": "(000-1), at two neighbouring top atoms (C–SiH₂Cl and C–H)"}], "method": {"slab": "The slab has 8 atomic layers, and was built at the bulk's r²SCAN+rVV10 lattice constants. Its lowest two layers are held, as is the underside's ending of H. The top's reconstruction and cover were chosen, and weren't tested against others. For this record DFT relaxed all but the 36 held atoms of the slab's 123 (Si₄₉C₄₈H₂₅Cl), in a periodic cell of 10.65 by 10.65 Å at 120° (0.98 nm²) that is 25 Å high. Any DFT that went into making the slab beforehand, as for its lattice constants, was done in our DFT code, another plane-wave PAW code.", "dft": "Plane-wave PAW DFT in VASP 6.6.1, with a cutoff of 500 eV, a 2×2 mesh of k-points shifted from Γ by 0.5 and 0.5 of a step, Gaussian smearing of 0.02 eV and a dipole correction. Each gas is one molecule in a box, at the same cutoff. The PAW datasets are VASP's C_GW_new, Cl_h, H_GW and Si, whose projectors are applied in real space on slabs. Structures were converged on r²SCAN+rVV10's own forces, to 0.03 eV/Å unless a doubt says otherwise, by our optimiser, in which a learned potential only chooses the next point. Each energy is then a single point from a fresh start, with its total moment held at a whole number. Where a closed shell on a slab had orbitals that polarise easily, or a narrow gap, a start with opposed moments was tried too, and a triplet if that won, if the gap was narrow or, in r²SCAN+rVV10, if one atom had filled and empty levels close together. A molecule with a small gap was tried at other total moments. Other methods began from r²SCAN+rVV10's moments, and on a slab kept an open shell's total. The lowest state is given, and that search can miss a lower one. The values in HSE06-D3(BJ), rev-vdW-DF2 and RPBE are such single points on r²SCAN+rVV10's structures, and not those methods' own minima or saddles. RPBE has no dispersion term, so can put a state that dispersion binds, as it does a large adsorbed molecule, far too high. Short launches in RPBE start each run, seed its spins, and print the charges of r²SCAN+rVV10's orbitals, which they then hold still. Their energies and forces, of which VASP can warn, aren't used.", "search": "Paths were searched with the potential PET-MAD (PET-MAD-S 1.6, learned from r²SCAN without spin), with D3(BJ) added. From 2 choices of reacting atoms it relaxed 95 poses with the bonds half made, tried to climb from 2 of them to saddles, and drove the bonds from 10 other starts, and found 12 paths, repeats included. The choices were of these sorts: the group's Cl leaves with the other site's H; the group's Cl leaves with the other site's H, and its Si atom bonds to that site. 2 of the lowest paths were then tried in DFT. The record gives one that runs downhill from the gas if there is one, and otherwise the lowest, preferring those without side reactions. Each saddle has a negative curvature in DFT, and was followed down on both sides. A lower path, or another reaction altogether, may exist.", "clusters": "A value “on a cluster” is the slab's in HSE06-D3(BJ), plus the named method's less HSE06-D3(BJ)'s on C4H17ClSi4, which is cut from each structure around the reacting atoms, with H on its 13 cut bonds. A gas is its own cluster. Those runs are PySCF's, all-electron and scalar-relativistic (X2C), with density fitting and no counterpoise correction. The functionals are in x2c-TZVPPall with added diffuse functions, and the VV10 and rVV10 terms are evaluated on densities that were converged without them. CCSD(T) is on restricted Hartree–Fock orbitals in x2c-TZVPPall, with a frozen core, and without the empty natural orbitals that MP2 and HSE06 hardly fill. MP2 adds those orbitals and the step to x2c-QZVPPall with diffuse functions, without extrapolating. Whatever the cluster leaves out, such as most of a molecule's binding by dispersion, stays the hybrid's. As a test of the cut, the change from r²SCAN+rVV10 to HSE06-D3(BJ) in the barrier differs by 0.01 eV between cluster and slab, or 0% of that value. In six other cases, ωB97M-V's values on a cluster lay a mean 0.07 eV (6%) from its values on the whole slab in our DFT code, mostly binding more, and 0.19 eV (25%) for one adsorption.", "zero_point_terms": "They are harmonic, from the vibrations of 10 atoms at and around the reacting bonds, with all the others held. Each is for r²SCAN+rVV10's own states, and needn't suit a method whose value is between others. DFT's are from central differences of 0.03 Å, which soften the turning of an X–H, so that a free H₂'s or HF's reads up to about 200i cm⁻¹. "}, "known_errors": ["This sort of step hasn't been checked against measurements. Where 17 of our saddles' energies from the gas were set against experiments, mostly for small molecules on silicon and metals, r²SCAN+rVV10 was off by 0.38 eV on average (70% of their mean size), and too low in 16. On the same structures the error was 0.30 eV (55%) in rev-vdW-DF2, 0.28 eV (51%) in RPBE. These checks, and any counts of repeated searches, are from calculations in our DFT code, another code. On our DFT code's structures for 81 cases, VASP's barriers and energies differed from that code's by a mean 0.016 eV in r²SCAN+rVV10 (1.4% of their mean size), by 0.009 eV or less in HSE06-D3(BJ) and RPBE (under 1%), and by 0.031 eV in rev-vdW-DF2 (3%). In the 38 quickest of 64 cases that were repeated whole, r²SCAN+rVV10's values differed by a median 0.013 eV (1%). But three of those searches ended with another path or site, and had values up to fourfold, or 1.5 eV, apart.", "In 94 random steps of this kind, a second search with two to four times the tries found a path more than 0.1 eV lower, or one with no barrier, in 6, where barriers averaged 1.0 eV. Six slower ones hadn't ended, and neither search can find a mechanism that wasn't among its routes.", "In our DFT code, a finer k-mesh moved barriers and reaction energies by under 0.01 eV on average (under 1%), and by 0.17 eV at most.", "Energies are electronic ones, extrapolated to no smearing, with no zero-point, thermal or entropy terms and no spin–orbit coupling. They hold for this slab and coverage, and the slab's size wasn't varied for this case."], "reacting_bonds": {"site_and_mechanism": "the group's Cl leaves with the other site's H, and its Si atom bonds to that site", "bonds_to_form": ["Cl121–H119", "Si120–C1"], "bonds_to_break": ["Si120–Cl121", "C1–H119"]}, "outcome": "One saddle was found on the path.", "values": [{"quantity": "barrier", "definition": "The energy of the saddle less that of the surface before the step.", "eV": {"r²SCAN+rVV10": 2.89, "CCSD(T) on a cluster": 3.11, "HSE06-D3(BJ)": 2.88, "rev-vdW-DF2": 2.71, "RPBE": 2.69, "ωB97M-V on a cluster": 3.0}, "agreement": "The slab's 3 methods with dispersion span 0.18 eV, or 6% of r²SCAN+rVV10's value.", "zero_point_term_to_add_eV": {"r²SCAN+rVV10": -0.11}}, {"quantity": "reverse barrier", "definition": "The energy of the saddle less that of the path's end.", "eV": {"r²SCAN+rVV10": 0.3, "CCSD(T) on a cluster": 0.45, "HSE06-D3(BJ)": 0.32, "rev-vdW-DF2": 0.28, "RPBE": 0.35, "ωB97M-V on a cluster": 0.36}, "agreement": "The slab's 3 methods with dispersion span 0.04 eV, or 13% of r²SCAN+rVV10's value.", "zero_point_term_to_add_eV": {"r²SCAN+rVV10": 0.0}}, {"quantity": "reaction energy", "definition": "The energy of the products apart less that of the surface before the step. It's negative where the step releases energy. The surface after was relaxed from this path's end, and may not be in its lowest form.", "eV": {"r²SCAN+rVV10": 2.92, "CCSD(T) on a cluster": 2.93, "HSE06-D3(BJ)": 2.91, "rev-vdW-DF2": 2.73, "RPBE": 2.27, "ωB97M-V on a cluster": 2.93}, "agreement": "The slab's 3 methods with dispersion agree on the sign, and span 0.19 eV, or 7% of r²SCAN+rVV10's value. RPBE, without dispersion, has the same sign as r²SCAN+rVV10.", "zero_point_term_to_add_eV": {"r²SCAN+rVV10": -0.16}}, {"quantity": "reaction energy before anything leaves", "definition": "The energy of the path's end less that of the surface before the step.", "eV": {"r²SCAN+rVV10": 2.6, "CCSD(T) on a cluster": 2.66, "HSE06-D3(BJ)": 2.56, "rev-vdW-DF2": 2.43, "RPBE": 2.34, "ωB97M-V on a cluster": 2.64}, "agreement": "The slab's 3 methods with dispersion agree on the sign, and span 0.17 eV, or 7% of r²SCAN+rVV10's value. RPBE, without dispersion, has the same sign as r²SCAN+rVV10.", "zero_point_term_to_add_eV": {"r²SCAN+rVV10": -0.11}}, {"quantity": "desorption energy of what leaves", "definition": "The energy of the products apart less that of the path's end. It includes the surface's relaxation afterwards, and no barrier to it was searched for.", "eV": {"r²SCAN+rVV10": 0.32, "CCSD(T) on a cluster": 0.28, "HSE06-D3(BJ)": 0.35, "rev-vdW-DF2": 0.3, "RPBE": -0.07, "ωB97M-V on a cluster": 0.29}, "agreement": "The slab's 3 methods with dispersion agree on the sign, and span 0.05 eV, or 16% of r²SCAN+rVV10's value. RPBE, without dispersion, has the opposite sign to r²SCAN+rVV10.", "zero_point_term_to_add_eV": {"r²SCAN+rVV10": -0.04}}], "rate_constants": {"about": "log₁₀ of rates in s⁻¹ over one saddle at one site, by harmonic transition-state theory. Each takes its method's energies, and r²SCAN+rVV10's quantum vibrations of the atoms that the zero-point terms cover, with those under 50 cm⁻¹ raised to that. The spread is that of the methods with dispersion. It isn't the whole error, since tunnelling, other paths, anharmonic motion and the other atoms' entropy are left out. None is given where a barrier is too low for the theory, or from a molecule that the method binds by under 3kT. They haven't been checked against measurements, and aren't rates of growth or etching.", "tables": [{"of": "From the surface before the step over the saddle.", "rates": [{"celsius": 1100, "log10_per_second": {"r²SCAN+rVV10": 2.7, "CCSD(T) on a cluster": 1.9, "HSE06-D3(BJ)": 2.7, "rev-vdW-DF2": 3.4, "RPBE": 3.4, "ωB97M-V on a cluster": 2.3}, "spread_in_decades": 1.5}, {"celsius": 1350, "log10_per_second": {"r²SCAN+rVV10": 4.3, "CCSD(T) on a cluster": 3.6, "HSE06-D3(BJ)": 4.3, "rev-vdW-DF2": 4.9, "RPBE": 4.9, "ωB97M-V on a cluster": 4.0}, "spread_in_decades": 1.3}, {"celsius": 1600, "log10_per_second": {"r²SCAN+rVV10": 5.5, "CCSD(T) on a cluster": 4.9, "HSE06-D3(BJ)": 5.5, "rev-vdW-DF2": 6.0, "RPBE": 6.0, "ωB97M-V on a cluster": 5.2}, "spread_in_decades": 1.1}]}]}, "notes": ["HSE06-D3(BJ)'s exact exchange is on VASP's coarser grid (PRECFOCK = Fast). "], "states": {"about": "All of these are r²SCAN+rVV10's, unless a key names another method. An atom's number is its place in the cell, and a bonded neighbour is any atom within about 1.3 times the sum of the covalent radii, which at a saddle can be a mere contact. Energies count from the surface before the step, with any arriving gas far away. An imaginary wavenumber is from DFT's curvature along a direction that the optimiser's model gave, so its size is roughly a lower limit. Stiff vibrations are the harmonic ones above 1300 cm⁻¹, of the atoms around the reacting bonds alone. A slab's gap and edges are those of the whole thin slab at its k-points, surface states and underside included, so they aren't the material's own. Those points omit Γ, so they can overstate even the slab's gap, and serve only to compare states. Where a molecule has no bound empty level, its LUMO is a state of its box. The dipole is the whole cell's, and is positive where its positive end is on top. Bader's charges are from VASP's smooth valence density, in basins that critic2 found, and in tests lay up to 0.23 e from those of our DFT code (about 6% of Si's, and 10% of H's). ", "in_order": [{"state": "the surface before the step", "is": "a minimum", "energy_eV": 0.0, "lengths_Å": {"Cl121–H119": 4.99, "Si120–C1": 3.52, "Si120–Cl121": 2.08, "C1–H119": 1.1}, "stiff_vibrations_per_cm": [2216, 2218, 3006], "bonded_neighbours_Å": {"C1": "H119 1.10, Si16 1.87, Si23 1.87, Si13 1.87", "H119": "C1 1.10", "Si120": "H122 1.48, H123 1.48, C6 1.85, Cl121 2.08", "Cl121": "Si120 2.08"}, "bader_charges_e": {"C1": -2.11, "H119": 0.02, "Si120": 2.71, "Cl121": -0.78}, "gap_eV": {"r²SCAN+rVV10": 3.24, "HSE06-D3(BJ)": 3.81}, "band_edges_from_the_vacuum_eV": {"r²SCAN+rVV10": {"highest_filled": -4.83, "lowest_empty": -1.6}, "HSE06-D3(BJ)": {"highest_filled": -5.21, "lowest_empty": -1.39}}, "dipole_e_Å": 0.76}, {"state": "the path's start", "is": "a minimum", "energy_eV": 0.0, "lengths_Å": {"Cl121–H119": 2.69, "Si120–C1": 3.75, "Si120–Cl121": 2.08, "C1–H119": 1.1}}, {"state": "the saddle", "is": "a saddle", "energy_eV": 2.89, "lengths_Å": {"Cl121–H119": 1.9, "Si120–C1": 2.24, "Si120–Cl121": 2.82, "C1–H119": 1.17}, "angles_deg": {"Si120–Cl121–H119": 50, "C1–H119–Cl121": 163, "Cl121–Si120–C1": 73, "H119–C1–Si120": 70}, "stiff_vibrations_per_cm": [2019, 2277, 2305], "bonded_neighbours_Å": {"C1": "H119 1.17, Si16 1.90, Si13 1.91, Si23 1.98, Si120 2.24", "H119": "C1 1.17", "Si120": "H123 1.46, H122 1.47, C6 1.91, C1 2.24, Si16 2.51", "Cl121": "none"}, "bader_charges_e": {"C1": -2.38, "H119": 0.27, "Si120": 2.58, "Cl121": -0.74}, "gap_eV": {"r²SCAN+rVV10": 2.92, "HSE06-D3(BJ)": 3.53}, "dipole_e_Å": 0.15}, {"state": "the path's end", "is": "a minimum", "energy_eV": 2.6, "lengths_Å": {"Cl121–H119": 1.31, "Si120–C1": 1.98, "Si120–Cl121": 3.48, "C1–H119": 2.15}, "stiff_vibrations_per_cm": [2205, 2224, 2453], "bonded_neighbours_Å": {"C1": "Si16 1.90, Si13 1.90, Si23 1.94, Si120 1.98", "H119": "Cl121 1.31", "Si120": "H123 1.48, H122 1.48, C6 1.92, C1 1.98, Si16 2.42", "Cl121": "H119 1.31"}, "bader_charges_e": {"C1": -2.69, "H119": 0.34, "Si120": 2.62, "Cl121": -0.4}, "gap_eV": {"r²SCAN+rVV10": 3.22, "HSE06-D3(BJ)": 3.79}, "dipole_e_Å": 0.65, "other_bonds_since_the_reactants": "Si16–Si120 formed"}, {"state": "the surface after the step", "is": "a minimum", "lengths_Å": {"Si120–C1": 1.95}, "stiff_vibrations_per_cm": [2182, 2197], "bonded_neighbours_Å": {"C1": "Si16 1.89, Si13 1.89, Si23 1.92, Si120 1.95", "Si120": "H123 1.48, H122 1.49, C6 1.94, C1 1.95, Si16 2.42"}, "bader_charges_e": {"C1": -2.72, "Si120": 2.62}, "gap_eV": {"r²SCAN+rVV10": 3.22, "HSE06-D3(BJ)": 3.79}, "band_edges_from_the_vacuum_eV": {"r²SCAN+rVV10": {"highest_filled": -4.54, "lowest_empty": -1.33}, "HSE06-D3(BJ)": {"highest_filled": -4.89, "lowest_empty": -1.1}}, "dipole_e_Å": 0.91, "other_bonds_since_the_reactants": "Si16–Si120 formed"}, {"state": "the leaving gas", "is": "a molecule of HCl", "lengths_Å": {"Cl121–H119": 1.28}, "stiff_vibrations_per_cm": [2975], "bonded_neighbours_Å": {"H119": "Cl121 1.28", "Cl121": "H119 1.28"}, "bader_charges_e": {"H119": 0.29, "Cl121": -0.29}, "homo_lumo_gap_eV": {"r²SCAN+rVV10": 7.79, "HSE06-D3(BJ)": 8.3}}]}, "structures": {"about": "Positions in Å of the reacting groups and the atoms that hold them, with the vacuum along +z. The slab is periodic in its plane, so two bonded atoms may be printed a cell apart. The minima and saddles are r²SCAN+rVV10's.", "the path's start": "C1 3.55 -0.01 15.63; C6 3.55 3.07 15.72; Si13 1.77 0.00 15.04; Si16 4.44 1.53 15.06; Si23 4.44 -1.54 15.03; H119 3.54 -0.03 16.73; Si120 3.63 3.21 17.56; Cl121 2.73 1.67 18.65; H122 5.02 3.21 18.07; H123 2.95 4.42 18.07", "the saddle": "C1 3.53 0.12 15.72; C6 3.55 2.98 15.69; Si13 1.75 0.01 15.05; Si16 4.50 1.55 14.93; Si23 4.45 -1.51 15.07; H119 3.56 -0.30 16.81; Si120 3.46 1.80 17.20; Cl121 3.19 -0.60 18.65; H122 4.69 1.81 18.00; H123 2.24 2.01 17.98", "the path's end": "C1 3.54 0.14 15.76; C6 3.55 2.95 15.71; Si13 1.77 0.02 15.06; Si16 4.49 1.54 14.88; Si23 4.43 -1.48 15.15; H119 3.37 -0.88 17.64; Si120 3.49 1.61 17.08; Cl121 3.20 -1.38 18.84; H122 4.65 1.60 18.00; H123 2.31 1.61 17.97"}, "run_times": ["relaxations with the learned potential PET-MAD and D3(BJ) (123 atoms): 39 s on 8 vCPUs (AMD EPYC).", "search for the step's paths with the learned potential PET-MAD and D3(BJ) (123 atoms): 1,509 s on 16 vCPUs (AMD EPYC).", "single points of a molecule or a capped cluster in HSE06-D3(BJ), ωB97M-V, r²SCAN+rVV10, in a triple-zeta basis, in PySCF, 5 runs (2 to 26 atoms): 9 to 243 s each on 8 vCPUs (AMD EPYC).", "CCSD(T) of a molecule or a capped cluster in a triple-zeta basis, with MP2 in a quadruple-zeta one, in PySCF, 4 runs (24 to 26 atoms): 688 to 1,227 s each on 16 vCPUs (AMD EPYC).", "CCSD(T) of a molecule or a capped cluster in a triple-zeta basis, with MP2 in a quadruple-zeta one, in PySCF (2 atoms): 6 s on 8 vCPUs (AMD EPYC)."]}